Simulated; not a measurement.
{"formula": "LaIrP", "space_group": "P2_13", "property": "Mössbauer parameters", "of": {"nucleus": "193Ir"}, "method": {"name": "r²SCAN", "program": "dft", "known_error": "These runs use's own PAW data, which differ from the ground state's."}, "notes": ["Spin–orbit coupling is left out, which can move the gradients at and beside Ir. In our tests it moved some heavy elements' by next to nothing, and Bi's in Bi₂Se₃ by over half."], "structure": {"cell": {"a": 6.31}, "sites": [["La", "4a", 0.0979, 0.0979, 0.0979], ["Ir", "4a", 0.4168, 0.4168, 0.4168], ["P", "4a", 0.8255, 0.8255, 0.8255]], "relaxed_in": "r²SCAN", "starting_structure": "a calculated one from the Alexandria database"}, "values": {"sites": {"Ir": {"isomer_shift_mm_per_s": 0.69, "quadrupole_splitting_mm_per_s": 4.95, "Vzz_1e21_V_per_m2": 32.1, "asymmetry": 0, "Vzz_axis": "along ⟨111⟩"}}}, "ground_state": {"method": "r²SCAN", "program": "dft", "energy_above_hull_meV_per_atom": 0, "magnetic_order": "none"}, "notes_on_the_results": {"notes": ["The parameters are for atoms at rest. Velocities are for the γ ray of 73 keV. The splitting has the sign of eQVzz, for the ground level's tabulated quadrupole moment Q of +751 mb (Stone, IAEA, INDC(NDS)-0833, 2021).", "By Löwdin's projections in the DFT code, Ir's d orbitals hold 8.13 electrons, and dxy + dx²−y² − (dxz + dyz)/2 − dz² is −0.27, with z along the axis of Vzz. These counts move charge from anions to cations, so they compare only between sites with like neighbours, and to about 0.03 electron. A positive imbalance makes Vzz more positive, but uneven p orbitals, which aren't counted, often outweigh it.", "The isomer shift is against Ir metal, from the density at the nucleus by a straight line that is fitted to the measured shifts of 7 sites. So few sites make the known error itself unsure, and five of them are complex ions, which we calculated in salts of our own choice."]}, "run_times": {"this_property": ["r²SCAN single point with electric field gradients (12 atoms, 686 k-points): 72 s on 4 vCPUs (Intel Xeon).", "r²SCAN single point with electric field gradients on a coarser k-mesh as a check (12 atoms, 432 k-points): 49 s on 4 vCPUs (Intel Xeon).", "r²SCAN single point (12 atoms, 432 k-points): 35 s on 4 vCPUs (AMD EPYC).", "Together these used 10 vCPU-minutes."]}}